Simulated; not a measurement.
{"formula": "Yb2PtGe6", "space_group": "Amm2", "property": "orbital make-up of the electronic states", "method": {"name": "r²SCAN, with Löwdin's projections of the states", "program": "our DFT code", "known_error": "In our tests on 61 crystals, our DFT code and VASP agreed within 0.05 eV on a centre and 1 point on a share nine times in ten, but another choice of orbitals often changes a share by 10 to 60% of itself, and typically moves a centre by 0.1 eV, or by 0.3 for an early metal's d and 0.7 for a metal's p."}, "notes": ["Our DFT code projects the states on free atoms' orbitals, made orthogonal by Löwdin's method, and our own script averages over energy, so counts and shares are approximate.", "A shell's centre is the mean energy of the middle 80% of its filled states, over all its element's atoms, and its marks are the means around their 10% and 90% points. Its count includes its share of the bonds, so a formally empty shell has one too.", "Energies are from the Fermi level, and states are counted down to −12 eV, or −17 for Yb 5d, Ge 4s and Ge 4p. A shell may have gaps between its marks, so its centre is a mean and needn't be a level. Weight in a distant band can pull a mark far out, and the centre too.", "Densities of states are of both spins, and are converged to about 5%, except beside narrow peaks and in dips. Those at the Fermi level are averaged over about 0.1 eV, so beside a steep edge they take in its tail.", "The rest of the states lies in shells that aren't named, such as most elements' outer s, or in no orbital, as between the atoms. Most metals' empty p shells aren't projected on, so their neighbours' counts and shares take in part of that weight.", "The d shell of Yb is wide enough to take in part of the neighbours' states, so its weight in the filled states and at the Fermi level can be too high.", "These states are calculated without spin–orbit coupling, which would split Pt 5d and Yb 4f.", "The remaining notes are on the crystal's structure and ground state.", "r²SCAN binds trivalent Yb too weakly, by about 0.6 eV for each Yb atom beyond its usual error, and divalent YbCl₂ by 0.4, in our tests against measurement. It also puts Yb's filled 4f levels too high, which narrows the gap of a compound of divalent Yb or closes it."], "caution": "The crystal's structure or ground state is in some doubt; see the notes after the results.", "structure": {"cell": {"a": 4.13, "b": 3.98, "c": 22.077}, "sites": [["Yb", "2a", 0, 0, 0], ["Yb", "2a", 0, 0, 0.3374], ["Pt", "2b", 0.5, 0, 0.5576], ["Ge", "2a", 0, 0, 0.622], ["Ge", "2a", 0, 0, 0.734], ["Ge", "2b", 0.5, 0, 0.1251], ["Ge", "2b", 0.5, 0, 0.2371], ["Ge", "2b", 0.5, 0, 0.4473], ["Ge", "2b", 0.5, 0, 0.8795]], "relaxed_in": "r²SCAN", "starting_structure": "a calculated one from the Materials Project"}, "values": {"filled_shells": {"Yb 5d": {"electrons_per_atom": 2.0, "centre_eV": -3.95, "lower_mark_eV": -10.2, "upper_mark_eV": -0.5}, "Yb 4f": {"electrons_per_atom": 13.7, "centre_eV": -0.35, "lower_mark_eV": -0.5, "upper_mark_eV": -0.2}, "Pt 5d": {"electrons_per_atom": 8.9, "centre_eV": -4.25, "lower_mark_eV": -6.3, "upper_mark_eV": -2.0}, "Ge 4s": {"electrons_per_atom": 1.3, "centre_eV": -8.55, "lower_mark_eV": -11.5, "upper_mark_eV": -3.3}, "Ge 4p": {"electrons_per_atom": 2.6, "centre_eV": -3.32, "lower_mark_eV": -8.3, "upper_mark_eV": -0.8}}, "states_at_the_fermi_level_per_eV_per_atom": 0.62, "mean_states_per_eV_per_atom_in_ranges_from_the_fermi_level": {"−1.5 to 0 eV": 2.44, "−0.3 to 0 eV": 3.15, "0 to 0.3 eV": 0.48, "0 to 1.5 eV": 0.32}, "shares_at_the_fermi_level_percent": {"Yb 4f": 46, "Ge 4p": 31, "Yb 5d": 13, "Pt 5d": 4, "Ge 4s": 3, "the rest": 2}, "states_at_the_fermi_level_per_eV_per_atom_of_its_element": {"Yb 5d": 0.36, "Yb 4f": 1.29, "Pt 5d": 0.25, "Ge 4s": 0.027, "Ge 4p": 0.29}}, "ground_state": {"method": "r²SCAN", "program": "our DFT code", "energy_above_hull_meV_per_atom": 112, "magnetic_order": "none"}, "notes_on_the_results": {"notes": ["Within 1.5 eV of the Fermi level the density of states, per eV and atom and averaged over about 0.1 eV, is highest (11.62) at −0.35 eV. It stays above half of that from −0.47 to −0.23 eV. Within 1.5 eV of the Fermi level it is lowest (0.23) at +0.55 eV.", "The remaining notes are on the crystal's structure and ground state.", "Spin–orbit coupling takes the ground state's density of states at the Fermi level from 0.62 to 1.25 per eV per atom. So large a change may come from a sharp peak, and is then unreliable."]}, "run_times": {"this_property": ["Our DFT code, r²SCAN single point with density of states (9 atoms, 9×9×9 k-mesh, 4,624-point k-mesh for the density of states): 2.3 min on 16 vCPUs (AMD EPYC)."]}}